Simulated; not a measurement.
{"formula": "MgCu6Ga6", "space_group": "Immm", "property": "plasma frequency and Fermi velocity", "method": {"name": "r²SCAN", "program": "The DFT code and BoltzTraP2 26.3.1", "known_error": "In our tests on 28 metals, its plasma frequencies missed the measured ones by 13% in the median and were mostly too high, most of all in the magnets Fe and FeSn, at 1.7 and 2.6 times the measured."}, "notes": ["BoltzTraP2 interpolated the bands from 12189 irreducible k-points. The sums over the Fermi surface are at 300 K, without spin–orbit coupling. The plasma frequency is Drude's, unscreened. All electrons are taken to have one mean free path λ, which isn't calculated. Correlations that make electrons heavier are left out."], "values": {"plasma_frequency_eV": 5.56, "rms_fermi_velocity_1e5_m_per_s": 7.5, "resistivity_times_mean_free_path_1e-16_ohm_m2": 12.6, "lowest_plasma_frequency_eV": 5.36, "highest_plasma_frequency_eV": 5.7, "resistivity_times_mean_free_path_along_best_axis_1e-16_ohm_m2": 11.9, "resistivity_times_mean_free_path_along_worst_axis_1e-16_ohm_m2": 13.3}, "structure": {"cell": {"a": 5.051, "b": 8.316, "c": 8.705}, "sites": [["Mg", "2a", 0, 0, 0], ["Cu", "4h", 0, 0.2582, 0.5], ["Cu", "8k", 0.25, 0.25, 0.25], ["Ga", "4g", 0, 0.3479, 0], ["Ga", "4i", 0, 0, 0.3425], ["Ga", "4j", 0.5, 0, 0.1786]], "relaxed_in": "r²SCAN", "starting_structure": "a calculated one from the Alexandria database"}, "ground_state": {"method": "r²SCAN", "program": "dft", "energy_above_hull_meV_per_atom": 25, "magnetic_order": "none"}, "notes_on_the_results": {"notes": ["The plasma frequency is 5.70 eV along b, 5.62 along a and 5.36 along c, with a root mean square of 5.56. On their own k-mesh, these sums have 0.30 states per eV and atom at the Fermi level.", "The resistivity times λ is 11.9 × 10⁻¹⁶ Ω m² along b, 12.8 along a and 13.3 along c, with a harmonic mean of 12.6."]}, "run_times": {"this_property": ["r²SCAN single point with band energies, 28 runs (13 atoms, 256 k-points): from 12 s (bands at 89 k-points) to 43 s (bands at 320 k-points) on 16 vCPUs, summing to 14 min.", "BoltzTraP2, band interpolation and Boltzmann transport, 4 runs (13 atoms, 7 bands): from 9 s (89 irreducible k-points) to 20 s (1,408 irreducible k-points) on 4 vCPUs (AMD EPYC), summing to 48 s.", "BoltzTraP2, band interpolation and Boltzmann transport, 2 runs (13 atoms, 7 bands): 61 s (4,508 irreducible k-points) and 9.2 min (12,189 irreducible k-points) on 32 vCPUs (AMD EPYC).", "Together these used 9.2 vCPU-hours."]}}